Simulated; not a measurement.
{"property": "binding of a point defect to a dislocation", "host": "GaN", "host_structure": "wurtzite", "dislocation": "perfect basal screw dislocation", "burgers_vector": "1/3⟨11-20⟩, 3.18 Å long", "line": "⟨11-20⟩", "form": "shuffle set, in the middle of a six-membered ring (rings as seen along the line)", "defect": "Mg in place of Ga", "series": ["Substitutes for Ga, and its vacancy, at the perfect basal screw dislocation (shuffle set) in GaN, by defect", "Mg in place of Ga at the dislocations of GaN, by dislocation"], "definition": "The defect's energy in the perfect crystal less that at its best place found at the core, each over the same cell without it, so that a positive value means attraction. The defect is defined by the atoms added and removed, and may take any shape. The main value has the Fermi level at the middle of each method's own gap, and on each side the charge that HSE06 makes stable there, among those found. The cores' own bands keep their filling.", "cell": "A periodic cell of 576 atoms, 12.7 Å long along the line, has two straight dislocations of opposite sign. Each lies 16 Å from the nearest other, and the cell was strained to cancel its mean stress, except along the line. They were begun undissociated, and the cell is too small for widely split partials. One dislocation takes the defect.", "method": "Plane-wave PAW DFT in our DFT code, at 0 K, with no vibrations or spin–orbit coupling. Every run has a cutoff of 330 eV (the middle of its fade, and below the program's default for many elements) and Gaussian smearing of 0.01 eV. r²SCAN relaxed the structures, at its own lattice. The values in HSE06 and a dielectric-dependent r²SCAN hybrid (18.4% exact exchange, which is 1/ε∞ in r²SCAN) are single points on those. Each supercell's energy follows our DFT code's search for lower electronic states, magnetic ones included. The reference is a perfect supercell of 576 atoms with the same length along the line. Forces are under 0.02 eV/Å, at the k-point (¼, ¼, ¼). Charged cells have Kumagai and Oba's correction, with r²SCAN's static permittivity (a mean of 9.9), and the two cells are aligned by the potential at the atoms farthest from the cores. A charge counts only where our own test finds its carriers bound to the defect, and not spread through the cell or along a core. A carrier that only a hybrid's own relaxation would trap is missed.", "search": "At the core the learned potential PET-MAD made 57 relaxations, from unlike sites and from random leaps. At each charge of the main search another learned potential relaxed 34 starts. DFT relaxed 11 structures: the lowest of those and some sites picked for their strain or bonding, and at other charges its own lowest and some with a bond opened. The perfect crystal was searched likewise, with 3 in DFT.", "known_errors": "This kind of calculation missed its small check against measurements. In Si, r²SCAN binds neutral O 44% and neutral B 90% more strongly than measured, and neutral Au 53% more weakly, though measurements average over sites. A weaker check of sites, mostly against images of nitride alloys, passed with 9 of 10: in eight cases in GaN, AlN and diamond (four from one experiment) r²SCAN puts the solute on the observed side of the core, as its size alone would, and in GaN it picks the dislocation that gathers more Al, but not the one that gathers more Mg. Binding energies in other hosts, and the charge levels, are unchecked. In 15 repeats, a cell with 1.8 times the atoms changed r²SCAN's binding by 0.025 eV (3%) on average, and by up to 0.08 eV (20%) for a charged dopant in GaAs. In 5, a longer line changed it by 0.016 eV (1%) on average. In 29 random cases, two searches from different seeds, one twice as wide and neither with exchanges of atoms, gave main values within 0.05 eV in 25. For a vacancy and an interstitial in SiC they differed by 0.6 and 0.7 eV (19 and 66%). In 6 cases the energy at some charge differed by over 0.1 eV, so the other charges and the levels are less sure. On 67 bindings in 14 semiconductors, r²SCAN in VASP differed by 0.024 eV (2%) on average, and at most by 0.18 eV (43%), for Cu in InP. That leaves out five in which VASP ended in another spin state, and those in which it gave no value. In 58 tests of r²SCAN, PBEsol and RPBE on small cells, these settings gave forces within 0.5% of those at 600 eV with the default cores.", "charge": {"at_the_core": -1, "in_the_perfect_crystal": -1}, "binding_energy_eV": {"r²SCAN": 0.7, "HSE06": 0.71, "dielectric-dependent r²SCAN hybrid": 0.74}, "agreement": "All find attraction. They span 0.04 eV, or 6% of their mean size.", "by_charge": {"+1": {"r²SCAN at the core": "leaves holes in a band", "r²SCAN in the perfect crystal": "leaves holes in a band"}, "0": {"r²SCAN at the core": "4 N at 2.10–2.17 Å, 1.0 μB", "r²SCAN in the perfect crystal": "leaves holes in a band"}, "−1": {"r²SCAN at the core": "4 N at 2.08–2.17 Å, 0.0 μB", "r²SCAN in the perfect crystal": "4 N at 2.03–2.05 Å, 0.0 μB", "binding_eV": {"r²SCAN": 0.7, "HSE06": 0.71}}}, "charge_levels": {"about": "Transitions between the charges that count, in eV above the perfect crystal's valence edge, so with no shallow, hydrogen-like ones. HSE06 has only the charges that r²SCAN makes stable in or near its gap, at the core or in the crystal. The core's are given only within the window in which the clean core stays neutral, as judged by the clean array's bands and by opening a bond to trap two carriers, with like trials of one. Here it's narrowed by a deeper trap, which separate runs found by relaxing a guest's charged form without the guest.", "r²SCAN": {"crystal's_gap": 2.37, "in_the_perfect_crystal": "none found", "window": [0.16, 2.15], "at_the_core": {"0/−1": 0.31}, "binding_eV_with_the_Fermi_level_at_the_window's_ends": [0.85, 0.7]}, "HSE06": {"crystal's_gap": 3.21, "in_the_perfect_crystal": "none found", "window": [0.24, 2.98], "at_the_core": {"0/−1": 0.42}, "binding_eV_with_the_Fermi_level_at_the_window's_ends": [0.89, 0.71]}}, "by_place": {"about": "r²SCAN's binding at each unlike place that it relaxed, with the charge −1 there and in the perfect crystal.", "columns": ["x from the core's middle (Å)", "y", "the clean site's volume (% over the crystal's)", "nearest atoms", "binding (eV)"], "rows": [[1.0, -0.8, 2.1, "4 N at 2.08–2.17 Å", 0.7], [-0.8, 1.7, 2.1, "4 N at 2.02–2.19 Å", 0.57], [-1.8, -0.8, 0.2, "4 N at 2.02–2.22 Å", 0.52], [2.0, 1.8, -0.8, "4 N at 2.03–2.10 Å", 0.29], [7.5, -8.6, 0.0, "4 N at 2.04–2.05 Å", 0.01, "between the dislocations"]]}, "structures_in_r²SCAN": {"about": "Of the main states. Atoms are given in Å from the guest, with z along the line, and at the core y normal to (0001). The crystal's nearest neighbours are 1.95 Å apart. A Löwdin charge depends on its basis, and suits only a comparison of the two places.", "clean_core": {"period_ang": 3.18, "in_6.37_ang_of_line": {"rings_of_3_4_5_or_7_atoms": {}, "atoms_without_their_four_usual_neighbours": {}}, "shortest_and_longest_bonds_ang": {"Ga–N": [1.9, 2.14]}, "least_and_greatest_bond_angle_deg": [91, 130]}, "at_the_core": {"ang_from_the_core's_middle": 1.3, "clean_site's_Voronoi_volume_percent_over_the_crystal's": 2.1, "clean_site's_neighbours": {"N": 4}, "electron's_potential_energy_at_the_clean_site_over_the_far_atoms'_eV": -0.34, "nearest_atoms": "4 N at 2.08–2.17 Å", "ang_off_its_site": 0.04, "host_atoms_that_moved_over_0.3_bonds": 0, "Lowdin_charge_e": 1.65, "moment_added_to_the_cell_muB": 0.0, "charge_correction_eV": 0.09, "atoms": ["Mg 0.00 0.00 0.00", "N 1.09 -0.64 1.65", "N 1.04 -0.68 -1.69", "N -1.84 -0.63 -0.93", "N -0.02 2.03 0.79", "Ga -2.77 0.05 0.56", "Ga 0.95 2.59 -0.83", "N -1.71 -0.61 2.32", "Ga 1.02 -2.54 1.42", "N -0.02 1.94 -2.45", "Ga 2.80 0.00 -1.42", "Ga 0.07 0.02 3.15", "Ga -1.79 -2.54 -0.65", "Ga 0.03 -0.01 -3.18", "N 0.04 -3.19 -0.23", "Ga 1.01 -2.57 -1.79", "Ga 2.84 0.01 1.79", "N -2.81 1.96 -0.08", "Ga -1.78 2.61 1.39"]}, "in_the_perfect_crystal": {"nearest_atoms": "4 N at 2.03–2.05 Å", "ang_off_its_site": 0.01, "host_atoms_that_moved_over_0.3_bonds": 0, "Lowdin_charge_e": 1.64, "moment_added_to_the_cell_muB": 0.0, "charge_correction_eV": 0.09, "atoms": ["Mg 0.00 0.00 0.00", "N -0.97 -0.65 1.67", "N -0.97 -0.65 -1.67", "N 1.93 -0.65 0.00", "N 0.00 2.05 0.00", "Ga 1.85 -2.56 0.00", "Ga -0.93 -2.56 1.60", "Ga -0.93 -2.56 -1.60", "Ga -0.01 0.01 -3.18", "Ga -0.01 0.01 3.18", "Ga 1.82 2.61 0.00", "Ga -0.91 2.61 1.58", "Ga -0.91 2.61 -1.58", "Ga 2.76 0.01 -1.58", "Ga 2.76 0.01 1.58", "Ga -2.75 0.01 1.60", "Ga -2.75 0.01 -1.60", "N 0.00 -3.21 0.00"]}}, "run_times": ["r²SCAN relaxation of the host alone in the dipole's cell, with a search for lower electronic states, in our DFT code (576 atoms): 417 s on 32 vCPUs (AMD EPYC).", "a search of a defect's sites and shapes, with the learned potential PET-MAD, 2 runs (576 atoms): 159 to 305 s each on 16 vCPUs (AMD EPYC, Intel Xeon).", "r²SCAN relaxation of the defect in the dipole's cell, with a search for lower electronic states, in our DFT code, 11 runs (576 atoms): 686 to 5,862 s each on 32 vCPUs (AMD EPYC, Intel Xeon).", "relaxations with a learned potential, and not DFT, 6 runs (576 atoms): 5 to 12 s each on one shared H100.", "HSE06 single point of the defect in the dipole's cell, with a search for lower electronic states, in our DFT code, 3 runs (576 atoms): 58 to 87 s each on one H200.", "HSE06 single point of the host alone in the dipole's cell, with a search for lower electronic states, in our DFT code (576 atoms): 57 s on one H200.", "r²SCAN relaxation of carriers that the clean core traps, in the dipole's cell, with a search for lower electronic states, in our DFT code, 4 runs (576 atoms): 450 to 2,179 s each on 32 vCPUs (AMD EPYC, Intel Xeon).", "dielectric-dependent r²SCAN hybrid single point of the defect in the dipole's cell, with a search for lower electronic states, in our DFT code (576 atoms): 72 s on one H200.", "dielectric-dependent r²SCAN hybrid single point of the host alone in the dipole's cell, with a search for lower electronic states, in our DFT code (576 atoms): 71 s on one H200.", "r²SCAN relaxation of the host alone in the perfect supercell, with a search for lower electronic states, in our DFT code (576 atoms): 513 s on 32 vCPUs (AMD EPYC).", "r²SCAN relaxation of the defect in the perfect supercell, with a search for lower electronic states, in our DFT code, 3 runs (576 atoms): 847 to 1,429 s each on 32 vCPUs (AMD EPYC, Intel Xeon).", "HSE06 single point of the defect in the perfect supercell, with a search for lower electronic states, in our DFT code (576 atoms): 65 s on one H200.", "HSE06 single point of the host alone in the perfect supercell, with a search for lower electronic states, in our DFT code (576 atoms): 57 s on one H200.", "dielectric-dependent r²SCAN hybrid single point of the defect in the perfect supercell, with a search for lower electronic states, in our DFT code (576 atoms): 75 s on one H200.", "dielectric-dependent r²SCAN hybrid single point of the host alone in the perfect supercell, with a search for lower electronic states, in our DFT code (576 atoms): 70 s on one H200."]}